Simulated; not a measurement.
{"formula": "BaZnSbF7", "space_group": "P2_1/c", "property": "relaxed structure and formation energy", "method": {"name": "r²SCAN", "program": "dft", "known_error": "On oxides and halides in our tests, it missed measured formation enthalpies by 0.07 eV per atom and volumes by 1% on average. Its competing phases and elements may have used any of our builds. Put on one zero, their energies agreed within 0.13 meV per atom in nine of ten, but about one magnetic run in fifty ended in another state."}, "notes": ["The values with spin–orbit coupling rest on a further run, with no atom moved. All the others leave it out.", "The hull is built from a list of measured and predicted phases of these elements, in the same method. Most of those were relaxed by a learned potential and then loosely by DFT, which in a few left the potential's cell as it was.", "A label such as F1 counts that element's sites, in the structure's order.", "The formation energy is relative to bcc Ba, hcp Zn, rhombohedral Sb and F₂ molecules.", "Our list of phases has no other structure of this formula, so none was compared.", "The gap of a halide in r²SCAN is typically 25 to 35% too narrow, by our tests."], "caution": "Some of these results are doubtful; see the notes after them.", "structure": {"cell": {"a": 5.329, "b": 11.173, "c": 9.878, "beta": 94.02}, "sites": [["Ba", "4e", 0.2412, 0.1582, 0.0358], ["Zn", "4e", 0.1998, 0.6497, 0.7853], ["Sb", "4e", 0.2792, 0.5774, 0.1412], ["F", "4e", 0.0028, 0.6967, 0.2217], ["F", "4e", 0.1423, 0.5668, 0.6158], ["F", "4e", 0.1376, 0.1219, 0.6341], ["F", "4e", 0.3151, 0.7279, 0.9546], ["F", "4e", 0.3568, 0.0076, 0.3649], ["F", "4e", 0.345, 0.5305, 0.3369], ["F", "4e", 0.4836, 0.7736, 0.7098]], "relaxed_in": "r²SCAN", "before_relaxation": {"source": "a calculated one from the Materials Project", "space_group": "P2_1/c", "cell": {"a": 5.779, "b": 10.698, "c": 10.008, "beta": 93.3}, "sites": [["Ba", "4e", 0.2364, 0.1693, 0.0099], ["Zn", "4e", 0.1853, 0.6192, 0.8083], ["Sb", "4e", 0.2914, 0.5941, 0.1702], ["F", "4e", 0.0085, 0.7203, 0.2353], ["F", "4e", 0.0806, 0.5354, 0.6386], ["F", "4e", 0.1113, 0.103, 0.5966], ["F", "4e", 0.3099, 0.708, 0.9817], ["F", "4e", 0.3673, 0.0383, 0.3696], ["F", "4e", 0.4072, 0.5383, 0.3662], ["F", "4e", 0.4651, 0.7383, 0.7315]]}}, "values": {"formation_energy_eV_per_atom": -3.016, "energy_above_hull_meV_per_atom": 54, "cohesive_energy_eV_per_atom": 4.24, "band_gap_eV": 4.97, "gap_is_direct": false, "least_direct_gap_eV": 5.0, "density_g_per_cm3": 5.18, "volume_Å3_per_atom": 14.67, "magnetic_order": "none", "formation_energy_with_spin_orbit_eV_per_atom": -3.011, "band_gap_with_spin_orbit_eV": 4.91, "least_direct_gap_with_spin_orbit_eV": 4.94, "dimensions_of_bonding": 3, "is_polar": false, "nearest_neighbours_Å": {"Zn–F": 1.92, "Sb–F": 2.01, "Ba–F": 2.65}, "neighbours": {"Ba": "11 F at 2.65 to 3.23 Å [2 more F at 3.67 to 3.73 Å]", "Zn": "6 F at 1.92 to 2.22 Å [ZnF₆ octahedron, uneven bonds, angles 74 to 113°]", "Sb": "6 F at 2.01 to 2.51 Å [1 more F at 2.95 Å]", "F1": "1 Zn at 2.09 Å, 1 Sb at 2.18 Å (Zn–F–Sb 106°) and 2 Ba at 2.84 and 3.21 Å", "F2": "1 Zn at 1.92 Å and 2 Ba at 2.65 and 2.70 Å", "F3": "1 Zn at 2.04 Å, 1 Sb at 2.35 Å (Zn–F–Sb 115°) and 1 Ba at 2.71 Å", "F4": "1 Zn at 1.95 Å, 1 Sb at 2.51 Å and 2 Ba at 2.68 and 3.23 Å", "F5": "1 Zn at 2.08 Å and 1 Sb at 2.10 Å (Zn–F–Sb 131°)", "F6": "1 Sb at 2.01 Å and 2 Ba at 2.84 and 2.96 Å", "F7": "1 Sb at 2.08 Å, 1 Zn at 2.22 Å (Sb–F–Zn 105°) and 2 Ba at 2.92 and 3.19 Å"}, "shortest_distances_of_other_pairs_Å": {"Zn–Sb": 3.4, "Ba–Zn": 3.72}, "lowest_mixture_of_other_formulas": [{"formula": "BaSbF5", "space_group": "Pbcm", "share_of_atoms": 0.7, "formation_energy_eV_per_atom": -3.275, "structure_is_from": "the Materials Project"}, {"formula": "ZnF2", "space_group": "P4_2/mnm", "share_of_atoms": 0.3, "formation_energy_eV_per_atom": -2.591, "structure_is_from": "the Materials Project"}], "energy_above_that_mixture_meV_per_atom": 54}, "notes_on_the_results": {"notes": ["DFT reaches this structure both by itself and after a learned potential has taken the relaxation's first steps. No distortion of lower symmetry was looked for, except any that an order of spins or orbitals brings, so the crystal may be unstable against one.", "The crystal's relaxation moved far from the starting structure.", "Through its 11 F, Ba shares a face with 1 Zn, edges with 4 Ba, 2 Zn and 3 Sb, and corners with 2 Ba, 2 Zn and 3 Sb. Through its 6 F, Zn shares a face with 1 Ba, edges with 2 Ba and 1 Sb, and corners with 2 Ba and 3 Sb. Through its 6 F, Sb shares edges with 3 Ba and 1 Zn, and corners with 3 Ba and 3 Zn.", "No moments survive from a start with parallel spins.", "The band gap is indirect, from the zone-boundary point k = (0.5, 0, 0) to a point near k = (0.5, 0.44, 0). At their nearest, the two edges' k-points lie 0.25 Å⁻¹ apart. The least direct gap lies at the zone-boundary point k = (0.5, 0, 0). Here k is in the reciprocal axes of the conventional cell."]}, "run_times": {"relaxation_and_ground_state": ["The learned potential PET-MAD, first guess at the structure, which DFT may not use (40 atoms): 18 s on 4 vCPUs (Intel Xeon).", "r²SCAN single point, 4 runs (40 atoms): from 26 s (12 k-points) to 61 s (16 k-points, spin-polarised) on 4 vCPUs, summing to 3.0 min.", "r²SCAN relaxation (40 atoms, 20 k-points, 7 steps): 18 s on 16 vCPUs (AMD EPYC).", "r²SCAN relaxation, 2 runs (40 atoms, 12 k-points): 23 s (2 steps) and 55 s (12 steps) on 4 vCPUs (Intel Xeon 6975P-C).", "r²SCAN single point with band energies (40 atoms, 20 k-points, bands at 59 k-points): 32 s on 16 vCPUs (AMD EPYC).", "r²SCAN single point with band energies, 2 runs (40 atoms, 20 k-points): 22 s (bands at 20 k-points) and 72 s (bands at 10 k-points) on 4 vCPUs.", "r²SCAN+SOC single point with band energies (40 atoms, 12 k-points, bands at 14 k-points): 4 s on one H100 GPU.", "Together these used 38 vCPU-minutes and 4 s of an H100."]}}